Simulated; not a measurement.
{"material": "amorphous B₀.₆Hf₀.₄O₁.₇ on monolayer MoTe₂", "family": "amorphous insulators on monolayer channels", "design": {"channel": "MoTe2", "host": "B", "guest": "Hf", "share": 0.4, "nitrogen": 0}, "what": "one cell of amorphous B₀.₆Hf₀.₄O₁.₇", "formula": "Hf17B26O73", "method": "Quenched from the melt with the learned potential PET-MAD, which also gave the vibrations, and relaxed with its cell in r²SCAN (our DFT code). The gap with vibrations is from one snapshot, so its difference from the gap at rest is noisy. A gap is at Γ. It passes over one filled level for every 20 anions, and up to as many empty ones that are spread over fewer than ten atoms. The optical permittivity is from r²SCAN in VASP.", "check_against_measurements": {"summary": "This method failed its check, against 20 barriers for holes by photoemission on MoS₂ and WS₂ of one or more layers. A change of insulator was 1.31 eV off (root mean square), where 0.5 was allowed and predicting no change gives 1.28. The values were 1.0 eV off, and the worst, one each of TiO₂ and ZnO, 2.5 eV. Three changes of channel on silica were 0.95 eV off, against 0.57. Six conduction edges by internal photoemission were from 0.4 eV too low to 1.4 eV too high. These figures are from before hydrogen was tethered to the anions in the melt. The channel's gap, which the barrier for electrons subtracts, is unchecked, as are the density, the permittivity and the bonds.", "properties": {}}, "caveats": ["By our own rule, a cell is partly crystallised if its cations' strongest Bragg peak is over half a perfect crystal's. Glassy ones have 0.15 to 0.4 of it, and some lie between.", "The hybrid's gaps of these glasses can miss those of real films by about 2 eV either way. Silica's is 9.9 eV against a measured 8.9 (Afanas'ev and Stesmans, 2000)."], "quench_ps": 14.1, "partly_crystallised": false, "density_g_cm3": 4.602, "optical_permittivity_zz": 2.775, "gap_ev": {"r2scan": 5.036, "hse06": 6.253, "dielectric_dependent_pbe0": 8.175, "dielectric_dependent_pbe0_with_vibrations": 7.958}, "cations": {"B": {"anions_around": 3.038, "median_bond_angstrom": 1.374}, "Hf": {"anions_around": 6.588, "median_bond_angstrom": 2.14}}, "largest_force_left_ev_angstrom": 0.048, "structure_from_learned_potential": {"lattice_angstrom": [[11.708, 0.0, 0.0], [0.0, 11.708, 0.0], [0.0, 0.0, 11.708]], "sites_fractional": [["O", 0.9427, 0.567, 0.4631], ["Hf", 0.1088, 0.4084, 0.718], ["O", 0.5125, 0.0444, 0.8599], ["B", 0.6497, 0.3107, 0.818], ["B", 0.7012, 0.2352, 0.5512], ["O", 0.2338, 0.2937, 0.646], ["O", 0.9379, 0.5723, 0.2651], ["B", 0.8842, 0.5905, 0.3662], ["B", 0.6639, 0.5883, 0.3459], ["O", 0.4407, 0.6152, 0.7754], ["O", 0.8826, 0.9537, 0.8144], ["O", 0.4357, 0.6767, 0.5328], ["O", 0.7746, 0.6429, 0.3664], ["O", 0.8414, 0.6736, 0.993], ["Hf", 0.2177, 0.5713, 0.1878], ["O", 0.2425, 0.0856, 0.9003], ["O", 0.3883, 0.8891, 0.0174], ["B", 0.7803, 0.9272, 0.7451], ["O", 0.4641, 0.2252, 0.552], ["O", 0.1841, 0.7208, 0.5522], ["O", 0.6351, 0.8733, 0.4059], ["Hf", 0.3252, 0.52, 0.9101], ["O", 0.0702, 0.6485, 0.1323], ["B", 0.1767, 0.7506, 0.8822], ["O", 0.2145, 0.0165, 0.3337], ["O", 0.9078, 0.4818, 0.9765], ["B", 0.5215, 0.2867, 0.4687], ["B", 0.6457, 0.7759, 0.7844], ["O", 0.7613, 0.3382, 0.7943], ["Hf", 0.1243, 0.8616, 0.6485], ["O", 0.6271, 0.5785, 0.2388], ["B", 0.1929, 0.9361, 0.4125], ["Hf", 0.5919, 0.5973, 0.6339], ["O", 0.8206, 0.93, 0.2044], ["O", 0.7565, 0.5773, 0.6119], ["B", 0.8825, 0.5849, 0.932], ["O", 0.2315, 0.6556, 0.8442], ["O", 0.0922, 0.3476, 0.5197], ["O", 0.9511, 0.7805, 0.634], ["O", 0.5817, 0.7707, 0.8828], ["Hf", 0.4056, 0.3341, 0.6927], ["O", 0.9352, 0.8765, 0.0381], ["Hf", 0.7753, 0.8297, 0.3336], ["O", 0.4157, 0.9916, 0.3367], ["B", 0.995, 0.4136, 0.9405], ["O", 0.4154, 0.3655, 0.8712], ["B", 0.9714, 0.0319, 0.8102], ["B", 0.3117, 0.8052, 0.0316], ["O", 0.4467, 0.2178, 0.0088], ["O", 0.108, 0.9251, 0.4901], ["O", 0.8795, 0.8496, 0.4578], ["O", 0.3231, 0.0631, 0.1669], ["Hf", 0.9146, 0.5938, 0.6491], ["B", 0.3208, 0.0254, 0.2754], ["O", 0.9158, 0.6213, 0.8216], ["O", 0.9611, 0.116, 0.8882], ["O", 0.4618, 0.3538, 0.395], ["O", 0.6019, 0.5645, 0.4402], ["O", 0.3138, 0.8031, 0.6937], ["B", 0.1516, 0.2545, 0.5583], ["Hf", 0.3143, 0.627, 0.65], ["O", 0.2782, 0.4693, 0.7423], ["O", 0.7611, 0.8102, 0.7973], ["O", 0.1343, 0.1453, 0.5644], ["O", 0.6048, 0.761, 0.68], ["O", 0.9125, 0.7605, 0.2084], ["Hf", 0.37, 0.0635, 0.0024], ["O", 0.1721, 0.6646, 0.3588], ["O", 0.382, 0.5511, 0.2572], ["B", 0.3522, 0.9068, 0.6572], ["B", 0.8752, 0.8528, 0.5735], ["B", 0.5282, 0.5914, 0.8569], ["O", 0.2547, 0.4823, 0.052], ["O", 0.639, 0.2922, 0.4686], ["O", 0.2591, 0.9796, 0.6573], ["O", 0.2709, 0.8379, 0.4121], ["O", 0.9837, 0.299, 0.9636], ["O", 0.082, 0.244, 0.7927], ["B", 0.893, 0.8626, 0.1434], ["Hf", 0.2101, 0.1276, 0.7352], ["B", 0.6098, 0.8264, 0.9857], ["Hf", 0.4682, 0.8566, 0.4196], ["O", 0.6719, 0.1284, 0.5831], ["O", 0.476, 0.4648, 0.6044], ["O", 0.6797, 0.998, 0.7736], ["Hf", 0.4955, 0.6606, 0.1578], ["O", 0.472, 0.7534, 0.293], ["O", 0.1562, 0.4535, 0.2919], ["O", 0.2077, 0.8129, 0.9739], ["O", 0.06, 0.01, 0.7392], ["O", 0.0852, 0.4549, 0.879], ["O", 0.5764, 0.2715, 0.7335], ["O", 0.3799, 0.1622, 0.7318], ["B", 0.2077, 0.7387, 0.4379], ["B", 0.8223, 0.3476, 0.694], ["B", 0.6143, 0.9929, 0.8745], ["Hf", 0.5341, 0.0971, 0.6762], ["O", 0.0819, 0.7907, 0.8203], ["O", 0.6481, 0.9374, 0.9719], ["O", 0.8024, 0.9242, 0.6275], ["O", 0.2782, 0.5162, 0.5064], ["O", 0.0855, 0.5523, 0.6322], ["O", 0.6258, 0.5575, 0.8061], ["O", 0.6023, 0.7729, 0.0853], ["B", 0.9757, 0.6597, 0.1934], ["B", 0.0119, 0.2204, 0.8844], ["O", 0.7943, 0.294, 0.5954], ["O", 0.3293, 0.7085, 0.0983], ["B", 0.4899, 0.2967, 0.9403], ["Hf", 0.1172, 0.5034, 0.4433], ["Hf", 0.4302, 0.5154, 0.4179], ["Hf", 0.9155, 0.7934, 0.8933], ["O", 0.6066, 0.3153, 0.9262], ["O", 0.4841, 0.5764, 0.9681], ["O", 0.4535, 0.9432, 0.61], ["O", 0.9209, 0.416, 0.6956]]}, "structure_after_r2scan": {"lattice_angstrom": [[11.726, -0.041, 0.118], [-0.041, 12.176, 0.262], [0.118, 0.262, 11.338]], "sites_fractional": [["O", 0.9452, 0.567, 0.4581], ["Hf", 0.1071, 0.4039, 0.7223], ["O", 0.516, 0.0508, 0.8569], ["B", 0.6474, 0.3126, 0.8178], ["B", 0.7054, 0.2459, 0.544], ["O", 0.235, 0.2966, 0.6541], ["O", 0.9398, 0.5762, 0.2518], ["B", 0.8882, 0.5911, 0.3572], ["B", 0.6679, 0.5922, 0.3488], ["O", 0.4388, 0.6108, 0.7824], ["O", 0.8804, 0.9469, 0.809], ["O", 0.4346, 0.6789, 0.5434], ["O", 0.7799, 0.6422, 0.3595], ["O", 0.8494, 0.6664, 0.0027], ["Hf", 0.2149, 0.5783, 0.1843], ["O", 0.2404, 0.0902, 0.9115], ["O", 0.3903, 0.8941, 0.0132], ["B", 0.7771, 0.9248, 0.7423], ["O", 0.4676, 0.2422, 0.5458], ["O", 0.1745, 0.7249, 0.5556], ["O", 0.6372, 0.8424, 0.3999], ["Hf", 0.326, 0.5129, 0.9104], ["O", 0.0747, 0.6579, 0.1159], ["B", 0.1806, 0.742, 0.8808], ["O", 0.2396, 0.0207, 0.3459], ["O", 0.895, 0.474, 0.984], ["B", 0.5286, 0.31, 0.4638], ["B", 0.6381, 0.7791, 0.7856], ["O", 0.7558, 0.3472, 0.7877], ["Hf", 0.1299, 0.8674, 0.6567], ["O", 0.626, 0.5762, 0.2427], ["B", 0.2028, 0.9351, 0.4144], ["Hf", 0.5915, 0.5995, 0.6405], ["O", 0.8277, 0.9243, 0.1921], ["O", 0.7581, 0.5814, 0.6195], ["B", 0.8815, 0.5785, 0.9412], ["O", 0.23, 0.6482, 0.8432], ["O", 0.0985, 0.3514, 0.5236], ["O", 0.9458, 0.7801, 0.647], ["O", 0.569, 0.7806, 0.8845], ["Hf", 0.407, 0.3367, 0.6918], ["O", 0.9401, 0.8685, 0.0205], ["Hf", 0.7842, 0.8219, 0.3275], ["O", 0.4326, 0.9634, 0.3345], ["B", 0.9734, 0.4018, 0.9415], ["O", 0.4157, 0.3669, 0.8762], ["B", 0.964, 0.0279, 0.8102], ["B", 0.319, 0.8079, 0.0264], ["O", 0.448, 0.2139, 0.0091], ["O", 0.116, 0.931, 0.4952], ["O", 0.8847, 0.8379, 0.4563], ["O", 0.3458, 0.0587, 0.1697], ["Hf", 0.9162, 0.5928, 0.6481], ["B", 0.3427, 0.0152, 0.2801], ["O", 0.9133, 0.614, 0.8244], ["O", 0.9397, 0.1135, 0.8788], ["O", 0.4721, 0.3838, 0.3945], ["O", 0.6066, 0.577, 0.4497], ["O", 0.3097, 0.8069, 0.686], ["B", 0.1581, 0.2599, 0.5613], ["Hf", 0.3019, 0.6293, 0.654], ["O", 0.2751, 0.4688, 0.7444], ["O", 0.7532, 0.8107, 0.8007], ["O", 0.1449, 0.154, 0.563], ["O", 0.6026, 0.7587, 0.6781], ["O", 0.9235, 0.7633, 0.2047], ["Hf", 0.378, 0.0634, 0.9989], ["O", 0.1672, 0.6657, 0.3583], ["O", 0.377, 0.5433, 0.2448], ["B", 0.3529, 0.9118, 0.6627], ["B", 0.8748, 0.8471, 0.5754], ["B", 0.5261, 0.5901, 0.8662], ["O", 0.2419, 0.4863, 0.0518], ["O", 0.646, 0.3095, 0.4627], ["O", 0.2617, 0.9817, 0.6788], ["O", 0.2628, 0.8332, 0.4017], ["O", 0.9484, 0.2908, 0.9519], ["O", 0.0733, 0.2398, 0.7932], ["B", 0.9003, 0.8597, 0.1315], ["Hf", 0.2089, 0.1287, 0.7423], ["B", 0.599, 0.8313, 0.989], ["Hf", 0.473, 0.8307, 0.4272], ["O", 0.6721, 0.142, 0.5757], ["O", 0.4813, 0.4688, 0.6125], ["O", 0.6791, 0.9945, 0.7674], ["Hf", 0.495, 0.6504, 0.1544], ["O", 0.463, 0.7143, 0.3158], ["O", 0.1498, 0.4621, 0.2905], ["O", 0.2203, 0.8093, 0.9606], ["O", 0.0621, 0.0089, 0.7488], ["O", 0.0712, 0.4394, 0.8857], ["O", 0.5736, 0.2694, 0.7376], ["O", 0.3788, 0.1651, 0.7293], ["B", 0.1983, 0.7397, 0.4361], ["B", 0.8226, 0.3524, 0.6866], ["B", 0.6138, 0.9937, 0.8712], ["Hf", 0.5305, 0.1055, 0.6681], ["O", 0.0838, 0.7791, 0.8203], ["O", 0.6392, 0.9377, 0.9745], ["O", 0.8005, 0.9195, 0.6202], ["O", 0.2812, 0.529, 0.5058], ["O", 0.0889, 0.5491, 0.6354], ["O", 0.6278, 0.5677, 0.8196], ["O", 0.5948, 0.7745, 0.0927], ["B", 0.9795, 0.6646, 0.1801], ["B", 0.9895, 0.2154, 0.8775], ["O", 0.8009, 0.2961, 0.5895], ["O", 0.3349, 0.7155, 0.1005], ["B", 0.4906, 0.2972, 0.9444], ["Hf", 0.1188, 0.5063, 0.4463], ["Hf", 0.4344, 0.5388, 0.4127], ["Hf", 0.9128, 0.7817, 0.8809], ["O", 0.606, 0.3214, 0.93], ["O", 0.4811, 0.572, 0.9813], ["O", 0.454, 0.9492, 0.6143], ["O", 0.9206, 0.4189, 0.689]]}, "run_times": ["r²SCAN and HSE06 on the channel in our DFT code, 2 runs (3 to 12 atoms): 17 to 235 s each on 16 vCPUs (AMD EPYC, Intel Xeon).", "melt, quench and vibrations of the glass with PET-MAD, 6 runs (116 atoms): 936 to 1,379 s each on 4 vCPUs (Intel Xeon).", "r²SCAN relaxation of the glass in our DFT code, 6 runs (116 atoms): 225 to 926 s each on 16 vCPUs (AMD EPYC).", "levels of the glass in our DFT code, once with HSE06 and twice with dielectric-dependent PBE0, 6 runs (116 atoms): 407 to 708 s each on 16 vCPUs (AMD EPYC, Intel Xeon).", "melt and quench of the film with PET-MAD, 16 runs (174 atoms): 967 to 1,529 s each on 4 vCPUs (Intel Xeon).", "relaxation of the sheet on the film with PET-MAD and D3, 16 runs (210 atoms): 500 to 803 s each on 4 vCPUs (AMD EPYC).", "r²SCAN+rVV10 relaxation of the stack in our DFT code, 16 runs (210 atoms): 131 to 244 s each on 16 vCPUs (AMD EPYC)."]}